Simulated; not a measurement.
{"stack_from_the_bottom_up": "N-terminated rock-salt TaN(111) | W(110)", "subject": "The electrical resistance and the adhesion of a clean, sharp join of two conductors, as at the floor of a via in a chip's wiring.", "series": ["Sharp joins of W and rock-salt TaN (what changes is their faces or their orientation, and with those the strains of the match)", "Sharp joins with N-terminated rock-salt TaN(111) (what changes is the other conductor, and with it the match of the lattices)", "Sharp joins with W(110) (what changes is the other conductor, and with it the match of the lattices)"], "method": {"structure": "Plane-wave PAW r²SCAN in our DFT code, at 0 K, with a smooth cutoff centred on 510 eV and no spin–orbit coupling. The slab has 70 atoms and 42 Å², with vacuum beyond it and a dipole correction. Its crystals share one plane lattice, at which each bulk was relaxed along the normal. Each lead's outer planes keep that bulk's spacing, and the upper ones move as one block. The rest was relaxed with 20 k-points in the plane and 0.2 eV of Gaussian smearing, without spin.", "search": "The search had two stages. In the first, the learned potentials PET-MAD-XS and PET-MAD tried 360 relaxations and short anneals. Those varied each crystal's translation and twin, and the number of each lead's atoms at its face (by whole formula units), which come from or go to its bulk. They kept only unmixed forms whose crystals stayed near their sites beneath their outermost atoms, of which r²SCAN relaxed 5. But this face of TaN can rebuild, so in the second stage it relaxed 7 starts that were made by a fixed rule. Under a perfect face of the conductor, one Ta atom of the outer plane, or about a third, two thirds or all of them, were lifted 1.9 Å, through the N plane. In another start that N plane was slipped sideways. One more Ta was lifted in the first stage's lowest form, and in the second's for as long as that gained. A slip that ended low was tried with the first stage's other counts of atoms too. On the relaxations' k-points the second stage's lowest ended 0.09 J/m² (3.5% of the work that is given) over the first's, and the lowest on finer k-points is given. Each of those starts had one translation and twin, so a lower form may well exist, and no barrier to rebuilding was calculated. The faces' cuts, their orientation and the repeat were chosen, and no deeper mixing or reaction was tried.", "resistance": "Landauer transmission at zero bias between two semi-infinite perfect crystals, from plane-wave PAW DFT in our DFT code, in r²SCAN, PBEsol, LAK (the meta-GGA of Lebeda, Aschebrock and Kümmel) and PBEsol+SOC (with spin–orbit coupling), all on one structure. The junction's potential comes from a slab of 145 atoms, with about 15 Å or more of each crystal, k-points that span 38 Å or more, a Gaussian smearing of 0.1 eV and no search for lower electronic states. Each crystal's potential comes from a bulk run of its own. The plane waves fade out smoothly around 510 eV in r²SCAN, 480 eV in PBEsol, 570 eV in LAK and 480 eV in PBEsol+SOC. The conductance per area, G, is averaged over the electrons' energies at 300 K, with the atoms at rest, and is summed over 110 inequivalent k-points in r²SCAN, on a fixed mesh of 18×12. With G₁ and G₂ the perfect crystals' ballistic conductances, the specific resistance is 1/G − (1/G₁ + 1/G₂)/2, a formula that takes the arriving electrons' directions to be randomised. 1 fΩ m² is 10⁻¹⁵ Ω m².", "adhesion": "The work of adhesion parts two materials. A bare lead is left with a perfect, pure face, for which any atoms come from or go to its bulk. Each half keeps the stack's plane lattice, and was shaken and relaxed by r²SCAN, with no search for reconstructions. The energies are single points with 40 k-points and 0.15 eV of smearing, extrapolated to none, each with a search for lower electronic states, which tries other magnetic orders in r²SCAN only. PBEsol and RPBE use r²SCAN's structures, scaled evenly to their own mean volume of the two leads."}, "checks_and_errors": {"resistance": "This method missed its lab check. On sharp joins of 27 pairs of elemental metals, the main method differed from the resistances measured in cold, mostly sputtered multilayers by a factor of 1.8 on average, with 16 too high, and several off by over threefold. A magnet counted by a quarter of the sum of its two spins' resistances. Without the 4 pairs that mix most in those samples the mean factor was 1.6. Where two pairs' measurements differ by over 75%, it ordered them rightly 83% of the time. Through a layer of h-BN it was many orders of magnitude under the one measurement, whose transferred sheet may not have been in clean contact. We found no usable measurement for a conducting liner, a residue or a compound's join. As a second code, SIESTA with TBtrans repeated 88 of our smaller junctions in PBEsol, on the same structures and by the same formula. Of those, 53 had a liner or residue, and 81 were drawn at random. It gave no result on 2 more. It hadn't finished 2 more. Our DFT code's whole resistance differed from SIESTA's by a median 1.9%, and by at most 17%.", "adhesion": "Works of adhesion missed our lab check, on 12 similar pairs, nearly all with Cu. Clean cells at 0 K differed from the measurements, most of which were made hot, by 99% of their size on average (10 too high).", "our_tests_of_these_stacks": "In 12 stacks, longer leads with refined k-points moved the resistance by under 4%, but by 9% through graphene. In eight, denser k-points moved the work by under 1%. Relaxing 4 Å more of each lead moved the work by up to 3%, and the resistance by up to 4% in six joins and by 5, 9 and 21% through three crystalline films. In 12 joins drawn at random, a search of twice the effort from another seed found a form over 0.01 J/m² lower once, by 0.02 J/m². Another orientation can change both values far more. ", "limits": "A real join is often rough, mixed or contaminated. A small repeat has no widely spaced misfit dislocations, and fixes the crystals' orientation and strain. Rock-salt TaN is an exception to that test of the relaxed depth. Against most of our conductors the main method rebuilds this face of TaN, which can raise the resistance severalfold or more, while PBEsol often prefers it whole. A real interface needn't reach its lowest form, so the values are only a rough guide to one."}, "layers_in_r²SCAN": {"lower TaN": {"crystal": "rock salt", "surface_cells": 5, "principal_strains_in_the_plane_percent": [1.0, -0.1], "strain_along_the_normal_percent": -0.6}, "upper W": {"crystal": "bcc", "surface_cells": 6, "principal_strains_in_the_plane_percent": [0.1, -0.9], "strain_along_the_normal_percent": 0.4, "least_angle_between_its_closest_rows_of_metal_atoms_and_those_of_the_crystal_below_deg": 19}, "atoms_added_to_the_lower_and_the_upper_lead's_perfect_face": [0, 0]}, "resistance": {"by_method": {"r²SCAN": {"conductance_per_fOhm_m2": 0.3296, "perfect_crystal's_ballistic_conductance_per_fOhm_m2": {"lower TaN": 1.68, "upper W": 0.833}, "percent_of_channels_reflected": {"lower TaN": 80.4, "upper W": 60.4}, "percent_that_must_reflect_for_want_of_a_channel_at_the_same_wavevector_of_this_cell": {"lower TaN": 51.0, "upper W": 1.0}, "change_in_the_resistance_on_every_other_k_point_percent": -0.1}, "PBEsol": {"conductance_per_fOhm_m2": 0.359, "perfect_crystal's_ballistic_conductance_per_fOhm_m2": {"lower TaN": 1.68, "upper W": 0.909}, "percent_of_channels_reflected": {"lower TaN": 78.6, "upper W": 60.5}, "percent_that_must_reflect_for_want_of_a_channel_at_the_same_wavevector_of_this_cell": {"lower TaN": 46.0, "upper W": 1.0}, "change_in_the_resistance_on_every_other_k_point_percent": -1.2}, "LAK": {"conductance_per_fOhm_m2": 0.3001, "perfect_crystal's_ballistic_conductance_per_fOhm_m2": {"lower TaN": 1.67, "upper W": 0.716}, "percent_of_channels_reflected": {"lower TaN": 82.1, "upper W": 58.1}, "percent_that_must_reflect_for_want_of_a_channel_at_the_same_wavevector_of_this_cell": {"lower TaN": 57.0, "upper W": 0.0}, "change_in_the_resistance_on_every_other_k_point_percent": 1.8}, "PBEsol+SOC": {"conductance_per_fOhm_m2": 0.3258, "perfect_crystal's_ballistic_conductance_per_fOhm_m2": {"lower TaN": 1.57, "upper W": 0.757}, "percent_of_channels_reflected": {"lower TaN": 79.3, "upper W": 56.9}, "percent_that_must_reflect_for_want_of_a_channel_at_the_same_wavevector_of_this_cell": {"lower TaN": 52.0, "upper W": 0.0}, "change_in_the_resistance_on_every_other_k_point_percent": 0.4}}, "range_across_methods_as_percent_of_their_mean": 18.7, "what_it_adds_to_a_via_of_10_by_10_nm_in_r²SCAN_ohm": 21.4, "specific_resistance_if_the_join_scattered_every_electron_at_random_from_r²SCAN's_leads_fOhm_m2": 0.898, "from_a_separate_search_with_only_the_TaN's_outer_two_planes_free": {"form": "It's that search's lowest form with whole leads, and its interface may differ from the given form's.", "atoms_added_to_the_lower_and_the_upper_lead's_perfect_face": [0, 0]}}, "adhesion": {"lower TaN | upper W": {"work_of_adhesion_J_m2": {"r²SCAN": 2.53, "PBEsol": 3.08, "RPBE": 1.88}, "work_functions_of_the_parted_faces_in_r²SCAN_eV": {"lower half": 5.32, "upper half": 4.86}}}, "with_copper_for_comparison": {"N-terminated rock-salt TaN(111) | Cu(111)": {"work_of_adhesion_J_m2": {"r²SCAN": 1.37, "PBEsol": 1.19, "RPBE": 0.79}, "notes": ["It's that search's lowest form with whole leads, whereas the given form is rebuilt, so the two differ in more than their depth.", "Its TaN's face is rebuilt, and its lowest whole form has 2.51 fΩ m² in r²SCAN.", "In r²SCAN a form that is only 0.008 J/m² higher has 1.32 times this resistance, so the value hangs on which of them forms."]}, "Cu(111) | W(110)": {"work_of_adhesion_J_m2": {"r²SCAN": 3.84, "PBEsol": 4.06, "RPBE": 3.1}}}, "bonds_and_charges_in_r²SCAN": {"lower TaN | upper W": {"spacing_of_the_two_first_layers_A": 1.73, "their_ranges_of_heights_A": [0.6, 0.23], "pairs_of_the_two_materials": {"N-W": {"shortest_A": 2.04, "within_2.59_A": {"per_nm2": 23.7, "mean_A": 2.18}}, "Ta-W": {"shortest_A": 2.76, "within_3.48_A": {"per_nm2": 23.7, "mean_A": 3.12}}}, "atoms_at_the_interface": {"lower TaN": {"N": {"atoms": 5, "mean_bader_charge_e": -1.65}}, "upper W": {"W": {"atoms": 6, "mean_bader_charge_e": 0.42}}}}, "the leads' deeper relaxed planes": {"lower TaN": {"Ta": {"atoms": 10, "mean_bader_charge_e": 1.89}, "N": {"atoms": 10, "mean_bader_charge_e": -1.84}}, "upper W": {"W": {"atoms": 12, "mean_bader_charge_e": 0.02}}}, "net_bader_charge_e_per_nm2": {"lower TaN": -6.4, "upper W": 6.4}}, "structure": {"about": "The relaxed slab. Its first 15 atoms and its next 12 are perfect crystal, which the lower and the upper lead continue.", "cell_A": [[5.4368, 0.0, 0.0], [-2.7184, 7.7673, 0.0], [0.0, 0.0, 33.0]], "atoms_A": [["Ta", 2.758, 4.66, 9.022], ["Ta", 0.039, 0.0, 9.022], ["Ta", 0.039, 3.107, 9.022], ["Ta", 0.039, 6.214, 9.022], ["Ta", 2.758, 1.553, 9.022], ["N", -1.766, 6.214, 7.761], ["N", 0.952, 1.553, 7.761], ["N", 0.952, 4.66, 7.761], ["N", 3.67, 0.0, 7.761], ["N", 3.67, 3.107, 7.761], ["Ta", 1.865, 6.214, 6.5], ["Ta", 4.583, 1.553, 6.5], ["Ta", -0.854, 4.66, 6.5], ["Ta", 1.865, 0.0, 6.5], ["Ta", 1.865, 3.107, 6.5], ["W", 1.569, 1.91, 23.699], ["W", 4.288, 1.91, 23.699], ["W", -2.055, 7.088, 23.699], ["W", 0.663, 7.088, 23.699], ["W", 2.476, 4.499, 23.699], ["W", -0.243, 4.499, 23.699], ["W", 0.663, 3.204, 25.948], ["W", 3.382, 3.204, 25.948], ["W", 5.194, 0.615, 25.948], ["W", 2.476, 0.615, 25.948], ["W", 1.569, 5.793, 25.948], ["W", -1.149, 5.793, 25.948], ["N", 0.916, 1.376, 15.436], ["N", 0.978, 4.613, 15.207], ["N", 1.222, 7.368, 15.539], ["N", 3.741, 3.278, 14.934], ["N", -1.695, 6.091, 14.986], ["Ta", 4.458, 1.417, 14.437], ["Ta", -0.678, 4.685, 13.881], ["Ta", -0.623, 7.728, 14.194], ["Ta", 1.878, 2.918, 14.343], ["Ta", 1.913, 6.136, 13.928], ["N", 0.179, 2.884, 12.979], ["N", -0.019, 6.314, 12.625], ["N", 2.817, 1.601, 12.783], ["N", 2.787, 4.595, 12.691], ["N", 0.21, 0.127, 13.01], ["Ta", 3.922, 3.137, 11.583], ["Ta", -1.903, 6.358, 11.485], ["Ta", 0.912, 1.538, 11.514], ["Ta", 0.884, 4.552, 11.562], ["Ta", 1.146, 7.756, 11.666], ["N", -0.92, 4.756, 10.237], ["N", 1.994, 0.027, 10.287], ["N", 1.983, 3.093, 10.306], ["N", 1.743, 6.149, 10.242], ["N", 4.51, 1.521, 10.224], ["W", 1.528, 5.803, 16.962], ["W", -1.29, 5.826, 16.97], ["W", 0.757, 3.207, 16.917], ["W", 3.456, 3.195, 16.98], ["W", 5.153, 0.62, 17.066], ["W", 2.436, 0.673, 16.837], ["W", 0.647, 7.075, 19.198], ["W", -2.058, 7.088, 19.206], ["W", -0.233, 4.496, 19.192], ["W", 2.477, 4.49, 19.22], ["W", 4.297, 1.894, 19.2], ["W", 1.588, 1.91, 19.205], ["W", 2.476, 0.62, 21.446], ["W", 5.191, 0.616, 21.449], ["W", -1.146, 5.793, 21.452], ["W", 1.569, 5.793, 21.445], ["W", 3.38, 3.213, 21.453], ["W", 0.656, 3.206, 21.439]]}, "run_times": ["r²SCAN relaxation of a bulk crystal, in our DFT code, 2 runs (1 to 2 atoms): 4 to 6 s each on 8 vCPUs (AMD EPYC).", "r²SCAN relaxation of the bulk crystals on their common plane lattice, in our DFT code (2 atoms): 56 s on 16 vCPUs (Intel Xeon 6975P-C).", "search for the stack's forms with the learned potentials PET-MAD-XS and PET-MAD, 4 runs (70 atoms): 478 to 588 s each on 16 vCPUs (AMD EPYC).", "r²SCAN relaxation of the stack, in our DFT code, 11 runs (70 atoms): 519 to 3,707 s each on 16 vCPUs (AMD EPYC, AMD EPYC 9755, Intel Xeon, Intel Xeon 6975P-C).", "r²SCAN relaxation of the stack, in our DFT code, which ended unfinished (70 atoms): 4,353 s on 16 vCPUs (Intel Xeon).", "r²SCAN relaxation of the stack, in our DFT code, 5 runs (70 atoms): 30 to 58 s each on one H100.", "r²SCAN single point, in our DFT code, 4 runs (30 to 70 atoms): 700 to 3,158 s each on 16 vCPUs (Intel Xeon, Intel Xeon 6975P-C).", "r²SCAN relaxation of one of the parted halves, in our DFT code, 2 runs (30 to 40 atoms): 71 to 237 s each on 16 vCPUs (Intel Xeon 6975P-C).", "PBEsol relaxation of a bulk crystal, in our DFT code, 2 runs (1 to 2 atoms): 8 s each on 16 vCPUs (AMD EPYC, Intel Xeon 6975P-C).", "PBEsol single point, in our DFT code, 3 runs (30 to 70 atoms): 256 to 984 s each on 16 vCPUs (Intel Xeon, Intel Xeon 6975P-C).", "RPBE relaxation of a bulk crystal, in our DFT code, 2 runs (1 to 2 atoms): 7 to 8 s each on 16 vCPUs (AMD EPYC, Intel Xeon 6975P-C).", "RPBE single point, in our DFT code, 3 runs (30 to 70 atoms): 304 to 1,179 s each on 16 vCPUs (Intel Xeon 6975P-C).", "r²SCAN transmission in our DFT code, 2 runs (130 to 145 atoms): 66 to 75 s each on one H100.", "PBEsol transmission in our DFT code, 2 runs (130 to 145 atoms): 58 to 67 s each on one H100.", "LAK transmission in our DFT code, 2 runs (130 to 145 atoms): 74 to 84 s each on one H100.", "PBEsol+SOC transmission in our DFT code, 2 runs (130 to 145 atoms): 281 to 294 s each on one H100."]}